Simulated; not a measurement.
{"formula": "CaLaMnNbO6", "space_group": "Pc", "property": "Bader charges", "method": {"name": "r²SCAN+U (U = 1.7 eV on Mn), with Bader's analysis of the density", "program": "our DFT code", "known_error": "In our tests on over 100 crystals, our DFT code's and VASP's mean charges of an element differed by 0.01 e in the median, and by about 0.3 e at most, in perchlorates, where our DFT code's match a calculation with all the electrons."}, "notes": ["A Bader charge is not an oxidation state: in a salt it's usually smaller, and in an alloy it also counts how the atoms share the space.", "Our own script averages the atoms' charges, and gives any maximum of the density on a bond between two like atoms of a non-metal or metalloid to those atoms.", "The remaining notes are on the crystal's structure and ground state.", "In our tests on oxides of divalent Mn or Ni, the gap in r²SCAN with a U was mostly too narrow, by up to 1.8 eV.", "r²SCAN+U can choose the wrong magnetic order, or give one to a crystal that really has none."], "structure": {"cell": {"a": 5.579, "b": 5.761, "c": 9.724, "beta": 124.86}, "sites": [["Ca", "2a", 0, 0.1952, 0], ["La", "2a", 0.4706, 0.2987, 0.4962], ["Mn", "2a", 0.2329, 0.2492, 0.7487], ["Nb", "2a", 0.7317, 0.2468, 0.2466], ["O", "2a", 0.0685, 0.0539, 0.2978], ["O", "2a", 0.3947, 0.4363, 0.1996], ["O", "2a", 0.4872, 0.0363, 0.693], ["O", "2a", 0.5999, 0.2833, 0.0102], ["O", "2a", 0.8762, 0.21, 0.4873], ["O", "2a", 0.9758, 0.4663, 0.8058]], "relaxed_in": "r²SCAN+U (U = 1.7 eV on Mn)", "starting_structure": "a calculated one from the Materials Project"}, "values": {"mean_charges_e": {"Ca": 1.61, "La": 2.15, "Mn": 1.55, "Nb": 2.82, "O": -1.35}, "mean_basin_volumes_Å3": {"Ca": 11.9, "La": 17.7, "Mn": 9.5, "Nb": 8.8, "O": 13.4}}, "ground_state": {"method": "r²SCAN+U", "program": "our DFT code", "energy_above_hull_meV_per_atom": 0, "magnetic_order": "antiferromagnetic"}, "run_times": {"this_property": ["Our DFT code, r²SCAN+U single point with Bader charges (40 atoms, 96 k-points, spin-polarised): 5.1 min on 16 vCPUs (AMD EPYC)."]}}